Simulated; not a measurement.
{"formula": "YSc2In", "space_group": "I-4m2", "property": "Bader charges", "method": {"name": "r²SCAN, with Bader's analysis of the density", "program": "our DFT code", "known_error": "In our tests on over 100 crystals, our DFT code's and VASP's mean charges of an element differed by 0.01 e in the median, and by about 0.3 e at most, in perchlorates, where our DFT code's match a calculation with all the electrons."}, "notes": ["Sites are numbered by element in the order of the structure's list, and are given only where an element's atoms differ by 0.05 e or more.", "A Bader charge is not an oxidation state: in a salt it's usually smaller, and in an alloy it also counts how the atoms share the space.", "Our own script averages the atoms' charges, and gives any maximum of the density on a bond between two like atoms of a non-metal or metalloid to those atoms.", "Electrons between the atoms, as in an electride, count as an atom's unless the density has a maximum there.", "The remaining notes are on the crystal's structure and ground state.", "r²SCAN can give a metal moments that are too large, or that the real one lacks, and can choose the wrong order."], "values": {"mean_charges_e": {"Y": 1.02, "Sc": 0.57, "In": -2.16}, "charges_of_unlike_sites_e": {"Sc1": 0.88, "Sc2": 0.26}, "mean_basin_volumes_Å3": {"Y": 20.6, "Sc": 20.0, "In": 40.1}}, "structure": {"cell": {"a": 4.624, "c": 9.42}, "sites": [["Y", "2a", 0, 0, 0], ["Sc", "2b", 0, 0, 0.5], ["Sc", "2c", 0, 0.5, 0.25], ["In", "2d", 0, 0.5, 0.75]], "relaxed_in": "r²SCAN", "starting_structure": "a calculated one from the Alexandria database"}, "ground_state": {"method": "r²SCAN", "program": "our DFT code", "energy_above_hull_meV_per_atom": 79, "magnetic_order": "ferromagnetic"}, "run_times": {"this_property": ["Our DFT code, r²SCAN single point with Bader charges (4 atoms, 2,304 k-points, spin-polarised): 2.5 min on 4 vCPUs (Intel Xeon)."]}}